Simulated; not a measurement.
{"formula": "LaSc5", "space_group": "R32", "property": "relaxed structure and formation energy", "method": {"name": "r²SCAN", "program": "dft", "known_error": "On alloys and other crystals with few anions or none in our tests, it missed measured formation enthalpies by 0.05 eV per atom and volumes by 1.5% on average. Its competing phases and elements may have used any of our builds. Put on one zero, their energies agreed within 0.13 meV per atom in nine of ten, but about one magnetic run in fifty ended in another state."}, "notes": ["A learned potential took the relaxation's first steps, and DFT finished it. No distortion of lower symmetry was looked for, except any that an order of spins or orbitals brings, so the crystal may be unstable against one.", "The hull is built from a list of measured and predicted phases of these elements, in the same method. Most of those were relaxed by a learned potential and then loosely by DFT, which in a few left the potential's cell as it was.", "In our tests the cohesive energies of 22 transition metals missed by 0.4 eV per atom on average, and a compound carries its elements' errors in proportion.", "The states at the Fermi level are averaged over about 0.1 eV.", "A label such as Sc1 counts that element's sites, in the structure's order.", "The formation energy is relative to double hcp La and hcp Sc (ferromagnetic in r²SCAN, unlike the real metal; the moments lower that metal by about 40 meV per Sc atom)."], "caution": "Some of these results are doubtful; see the notes after them.", "structure": {"cell": {"a": 5.874, "c": 16.057}, "sites": [["La", "3a", 0, 0, 0], ["Sc", "6c", 0, 0, 0.3294], ["Sc", "9e", 0.6759, 0, 0.5]], "relaxed_in": "r²SCAN", "before_relaxation": {"source": "a calculated one from the Alexandria database", "space_group": "R32", "cell": {"a": 5.863, "c": 15.919}, "sites": [["La", "3a", 0, 0, 0], ["Sc", "6c", 0, 0, 0.3312], ["Sc", "9e", 0.6722, 0, 0.5]]}}, "values": {"formation_energy_eV_per_atom": 0.075, "energy_above_hull_meV_per_atom": 75, "cohesive_energy_eV_per_atom": 3.94, "band_gap_eV": 0.0, "states_at_fermi_level_per_eV_per_atom": 1.42, "unenhanced_sommerfeld_coefficient_mJ_per_K2_per_mol_of_atoms": 3.34, "density_g_per_cm3": 3.78, "volume_Å3_per_atom": 26.65, "magnetic_order": "ferromagnetic", "kind_of_order_is_decided_in_this_method": false, "net_moment_μB_per_formula_unit": 1.26, "dimensions_of_bonding": 3, "is_polar": false, "nearest_neighbours_Å": {"Sc–Sc": 3.28, "La–Sc": 3.33}, "neighbours": {"La": "12 Sc (6 at 3.33 and 6 at 3.39 Å) [anticuboctahedron]", "Sc1": "9 Sc (3 at 3.28, 3 at 3.34 and 3 at 3.39 Å) and 3 La at 3.39 Å [anticuboctahedron]", "Sc2": "10 Sc at 3.28 to 3.44 Å and 2 La at 3.33 Å [anticuboctahedron]"}, "lowest_mixture_of_other_formulas": [{"formula": "Sc", "share_of_atoms": 0.833}, {"formula": "La", "share_of_atoms": 0.167}], "energy_above_that_mixture_meV_per_atom": 75}, "notes_on_the_results": {"notes": ["Another structure of this formula, one from Alexandria in space group Cm, lies 8 meV per atom below the crystal. That structure has a formation energy of 0.066 eV per atom and 26.8 Å³ per atom, and is listed with 6 atoms in its primitive cell. On its own mesh of k-points, that structure's gap is zero in r²SCAN.", "The magnetic order is undecided, since the lowest states are too close to rank with confidence. DFT often gives a metal weak moments that the real one lacks, so this one's may not be real."]}, "run_times": {"relaxation_and_ground_state": ["The learned potential PET-MAD, first guess at the structure, which DFT may not use (6 atoms): 15 s on 4 vCPUs (AMD EPYC).", "r²SCAN single point, 7 runs: from 10 s (6 atoms, 6×6×6 k-mesh, light settings) to 2.0 min (6 atoms, 784 k-points, spin-polarised) on 4 vCPUs (Intel Xeon), summing to 7.6 min.", "r²SCAN single point, 5 runs (12 atoms, spin-polarised): from 26 s (108 k-points, light settings) to 4.3 min (392 k-points) on 16 vCPUs (Intel Xeon), summing to 9.1 min.", "r²SCAN relaxation (6 atoms, 320 k-points, spin-polarised, 5 steps): 37 s on 16 vCPUs (Intel Xeon).", "r²SCAN single point with band energies (6 atoms, 784 k-points, bands at 162 k-points, spin-polarised): 54 s on 16 vCPUs (Intel Xeon).", "Together these used 3.3 vCPU-hours."]}}